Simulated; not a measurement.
{"fragment": "cyclo[CCH(O)CH2CH2CCHCH2CH2]", "formula": "C8H10O", "face": "Rh(211)", "about": "Part of a network of reactions for the thermal atomic layer deposition of Rh on itself. The slab was cut from the crystal at rev-vdW-DF2's lattice (a = 3.811 Å), and is 8.4 Å thick, with its lowest 50% of atoms held. It has (111) terraces three atoms wide, between (100) steps. In rev-vdW-DF2's tests of this slab with Cl, CO and an adatom, a finer k-mesh than the energies' moved an energy of adsorption by up to 0.02 eV (1.3%), a wider cell (where the site was the same) by 0.006 eV (0.4%), and more held layers by 0.03 eV (1.7%), where the percentages are of those energies' mean size. The clean slab has no moment in rev-vdW-DF2, but r²SCAN+rVV10 has a magnetic state that is 2 meV an atom lower, which isn't used.", "method": "Plane-wave PAW DFT. rev-vdW-DF2 made the structures and vibrations, from starts that learned potentials proposed, and r²SCAN+rVV10, optB88-vdW and RPBE are single points on those structures. optB88-vdW is close kin to rev-vdW-DF2, so their agreement shows little, and RPBE has no dispersion, so it binds large fragments too weakly. A star marks what is adsorbed. Each fragment is alone in its cell on a clean face, where a film that grows is crowded and rough. Energies are electronic, with no zero-point energy unless they say so. The slab is Rh72, with its lowest 36 atoms held, in a cell of 1.07 nm² by 25 Å, with a dipole correction. Its k-mesh is 2×2 shifted for structures and 3×3 for energies, which are extrapolated from a Gaussian smearing of 0.2 eV. Each energy had a search for lower electronic states. rev-vdW-DF2's also tested for a magnet, and the other methods have spin only where it found one. Free molecules and solids were relaxed in rev-vdW-DF2 too, in cells and meshes of their own, and each method has one cutoff for them and the slab. Atoms count as bonded within 1.22 times the sum of their covalent radii plus 0.1 Å, and hollows of different stacking aren't told apart. Wavenumbers are with the slab held still, so by the reduced mass the stretch of a bond to one of its atoms is too low, by up to about half where that atom is much the lighter.", "search": "The learned potential PET-MAD relaxed 112 starts, which were made by docking it at random sites. It then tried 96 changes to the lowest. Another learned potential relaxed 144 more starts. DFT relaxed 5 of the proposed structures.", "known_errors": ["Against 9 binding energies of H, O and small molecules on Ru, Rh and Ir, derived from measurements, the mean absolute error was 0.33 eV (29% of the mean size) in rev-vdW-DF2, 0.49 (43%) in r²SCAN+rVV10, 0.33 (29%) in optB88-vdW and 0.29 (25%) in RPBE. In rev-vdW-DF2, all of them were too strong. RPBE's error is mostly that of NH₃ and two alkanes, which it binds too weakly or not at all. In rev-vdW-DF2, 7 differences between them of over 0.2 eV (0.61 on average) were 25% off, and 100% had the right sign. So rev-vdW-DF2 missed our pass mark (0.2 eV and 25%, with differences under 50% off and 85% right in sign). Trends between faces are barely tested. No measured case had a halogen, a precursor or a large ligand, or was on Mo or a compound.", "A random 75 early fragments were searched again, about three times as hard and from another seed. In rev-vdW-DF2 that found a state over 0.1 eV lower (3% of a mean formation energy) in 6 of them, by at most 0.8 eV. The larger ones among them had had about 50 to 65 starts on PET-MAD, where later ones have 112."], "first_starts_that_became_something_else_on_PET-MAD": {"[O][CH]1[CH2][CH2][C]2[CH][CH2][CH2][C]21*": 11, "cyclo[C(O)CCH2CH2CHCCH2CH2]* + H*": 10, "cyclo[C(O)CH2CH2CHCCH2CH2CH]*": 5, "cyclo[CCCH2CH2CCH(O)CH2CH2]* + H*": 4, "others": 11}, "formation_energy_eV": {"reaction": "H2O(g) + 8 CH4(g) → cyclo[CCH(O)CH2CH2CCHCH2CH2]* + 12 H2(g)", "rev-vdW-DF2": 6.85, "r²SCAN+rVV10": 7.47, "optB88-vdW": 6.93, "RPBE": 10.61, "range": "3.76 eV, 47% of their mean size (0.62 eV without RPBE)", "signs": "agree"}, "in_rev-vdW-DF2": {"bonded": "O to 2 Rh; C to 2 Rh (×2); C to 1 Rh (×2); H to 1 Rh", "bonds_to_the_slab_Å": {"O1–Rh(s)": [2.04, 2.1], "C4–Rh(s)": [2.08, 2.08], "C5–Rh(s)": [2.53], "H6–Rh(s)": [1.83], "C11–Rh(s)": [2.09], "C13–Rh(s)": [2.06, 2.07]}, "own_bonds_Å": {"O1–C2": 1.44, "C2–C4": 1.55, "C4–C5": 1.53, "C5–H6": 1.15, "C5–C8": 1.54, "C8–C11": 1.53, "C11–C13": 1.48, "C13–C14": 1.53, "C2–C17": 1.53, "C14–C17": 1.54}, "bader_charge_e": -0.8, "bader_charges_e": {"O1": -0.94, "C2": 0.47, "C4": -0.2, "C5": -0.01, "C8": 0.04, "C11": -0.1, "C13": -0.2, "C14": 0.03, "C17": 0.02}, "work_function_eV": {"clean": 5.15, "with_it": 4.33}, "d_band_centre_of_the_bonded_atoms_when_clean_eV": -1.71, "largest_move_of_a_slab_atom_Å": 0.24, "wavenumbers_cm-1": "128 163 176 216 224 255 287 330 356 377 409 428 502 505 531 557 587 636 776 788 806 840 855 887 921 937 950 986 1011 1030 1062 1089 1120 1126 1161 1176 1187 1225 1267 1274 1291 1295 1309 1392 1402 1421 1542 2333 2830 2852 2863 2872 2884 2897 2939 2953 2965", "poses_and_their_eV_above_it_on_the_structures_mesh": [["O to 2 Rh; C to 2 Rh (×2); C to 1 Rh (×2); H to 1 Rh", 0.0], ["O to 3 Rh; C to 2 Rh (×2); C to 1 Rh", 0.03], ["O to 2 Rh; H to 1 Rh; C to 2 Rh (×2); C to 1 Rh", 0.2], ["O to 2 Rh; C to 2 Rh (×2); H to 1 Rh; C to 1 Rh", 0.24], ["O to 1 Rh; C to 2 Rh (×3); H to 1 Rh (×2)", 0.39]], "structure_Å": "O1 0.00 0.00 1.39; C2 0.81 1.14 1.73; H3 0.39 1.48 2.70; C4 0.63 2.32 0.74; C5 0.09 3.51 1.54; H6 -0.45 4.36 0.98; H7 -0.78 3.15 2.13; C8 1.13 4.18 2.47; H9 0.73 5.15 2.80; H10 1.24 3.56 3.38; C11 2.50 4.36 1.83; H12 3.16 4.99 2.46; C13 3.14 3.10 1.36; C14 3.20 1.91 2.31; H15 4.23 1.50 2.32; H16 3.00 2.26 3.34; C17 2.26 0.74 1.97; H18 2.29 -0.01 2.78; H19 2.62 0.23 1.05; Rh(s) 0.55 -1.42 0.03; Rh(s) -1.62 0.28 0.08; Rh(s) -0.16 2.03 -1.16; Rh(s) 2.24 2.83 -0.48; Rh(s) 0.16 4.64 -0.73; Rh(s) 2.58 5.46 0.05; Rh(s) 4.66 3.64 0.08"}, "run_times": ["a search for a fragment's poses with the learned potential PET-MAD (91 atoms): 712 s on 16 vCPUs (AMD EPYC).", "relaxations with a learned potential, and not DFT (91 atoms): 34 s on one shared H100.", "rev-vdW-DF2 relaxation of a slab, 6 runs (72 to 91 atoms): 34 to 99 s each on 16 vCPUs (AMD EPYC).", "rev-vdW-DF2 single point on a slab, with a search for lower electronic states, 4 runs (72 to 91 atoms): 25 to 365 s each on 16 vCPUs (AMD EPYC).", "r²SCAN+rVV10 single point on a slab, with a search for lower electronic states, 2 runs (72 to 91 atoms): 122 to 285 s each on 16 vCPUs (AMD EPYC, Intel Xeon).", "optB88-vdW single point on a slab, with a search for lower electronic states, 2 runs (72 to 91 atoms): 38 to 66 s each on 16 vCPUs (AMD EPYC).", "RPBE single point on a slab, with a search for lower electronic states, 2 runs (72 to 91 atoms): 29 to 140 s each on 16 vCPUs (AMD EPYC, Intel Xeon).", "rev-vdW-DF2 force constants of an adsorbate by finite differences in the DFT code, 4 runs (91 atoms): 549 to 1,459 s each on 16 vCPUs (AMD EPYC, Intel Xeon)."]}